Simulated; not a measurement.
{"material": "amorphous Dy₀.₉Zr₀.₁O₁.₅₅ on GaN", "family": "amorphous insulators on GaN and silicon carbide", "design": {"channel": "GaN", "host": "Dy", "guest": "Zr", "share": 0.1, "nitrogen": 0}, "what": "one cell of amorphous Dy₀.₉Zr₀.₁O₁.₅₅", "formula": "Dy34Zr4O59", "method": "Quenched from the melt with the learned potential PET-MAD, which also gave the vibrations, and relaxed with its cell in r²SCAN (our DFT code). The gap with vibrations is from one snapshot, so its difference from the gap at rest is noisy. A gap is at Γ. It passes over one filled level for every 20 anions, and up to as many empty ones that are spread over fewer than ten atoms. The optical permittivity is from r²SCAN in VASP.", "check_against_measurements": {"summary": "Barriers for holes were compared with 18 photoemission values from three groups, mostly of simple oxides on GaN. A change of insulator within one group's values was 0.63 eV off, against 1.03 eV for predicting no change, but among the metal oxides alone it was hardly better than predicting no change. Barriers for electrons failed the same check (1.6 eV off, no better than no change), and oxynitrides, the interface's own dipole and the other properties are unchecked.", "properties": {"barrier for holes": {"bar": "missed, with an error in a change of 0.63 eV, where 0.5 was allowed and predicting no change gives 1.03", "least_change_taken_as_resolved": "0.65 eV"}}, "failed": {"barrier for electrons": "an error in a change of 1.63 eV, against a bar of 0.50 and 1.60 for predicting no change"}}, "known_limit": "Against 12 measured cases on GaN and SiC, ten of this method's conduction edges were within about 0.8 eV, as often high as low. MgO's was about 3 eV too low, and that of an oxide of Al and Ti 1.5 eV too high. So a change in the barrier for electrons between insulators was no better than predicting none. Where our DFT code holds a lanthanide's 4f shell in the core, it uses pslibrary's PAW files with an added f projector. That projector was set by agreement with VASP, so a repeat in VASP isn't wholly independent.", "caveats": ["The learned potential treated Dy as Y. DFT has Dy with its 4f shell in the core, so the edges leave out any 4f levels.", "By our own rule, a cell is partly crystallised if its cations' strongest Bragg peak is over half a perfect crystal's. Glassy ones have 0.15 to 0.4 of it, and some lie between.", "The hybrid's gaps of these glasses can miss those of real films by about 2 eV either way. Silica's is 9.9 eV against a measured 8.9 (Afanas'ev and Stesmans, 2000), and MgO's barriers on GaN are 2.3 eV for holes and 0.1 for electrons, against a measured 1.2 and 2.8 (Supardan and colleagues, 2019)."], "quench_ps": 13.8, "partly_crystallised": true, "density_g_cm3": 7.981, "optical_permittivity_zz": 3.924, "gap_ev": {"r2scan": 3.67, "hse06": 4.643, "dielectric_dependent_pbe0": 5.414, "dielectric_dependent_pbe0_with_vibrations": 5.391}, "cations": {"Dy": {"anions_around": 6.118, "median_bond_angstrom": 2.285}, "Zr": {"anions_around": 6.0, "median_bond_angstrom": 2.121}}, "largest_force_left_ev_angstrom": 0.015, "structure_from_learned_potential": {"lattice_angstrom": [[11.338, 0.0, 0.0], [0.0, 11.338, 0.0], [0.0, 0.0, 11.338]], "sites_fractional": [["O", 0.5165, 0.5221, 0.0075], ["Dy", 0.7159, 0.9401, 0.9094], ["Dy", 0.1913, 0.092, 0.8408], ["Dy", 0.5835, 0.8654, 0.1855], ["O", 0.6004, 0.5835, 0.4836], ["O", 0.1097, 0.3097, 0.3283], ["O", 0.2119, 0.0546, 0.4614], ["Dy", 0.1392, 0.5235, 0.9863], ["O", 0.1386, 0.7389, 0.6938], ["Dy", 0.4751, 0.1138, 0.0243], ["O", 0.6773, 0.2894, 0.6138], ["Zr", 0.867, 0.5264, 0.812], ["Dy", 0.8343, 0.3709, 0.5609], ["O", 0.195, 0.5184, 0.588], ["O", 0.9695, 0.4798, 0.6489], ["O", 0.3184, 0.6244, 0.3443], ["O", 0.734, 0.524, 0.6869], ["Dy", 0.054, 0.1324, 0.3866], ["O", 0.1579, 0.91, 0.9476], ["O", 0.4592, 0.2928, 0.7306], ["O", 0.8183, 0.5635, 0.1883], ["Dy", 0.9377, 0.2821, 0.9781], ["O", 0.3585, 0.786, 0.5871], ["Dy", 0.1474, 0.7055, 0.2792], ["O", 0.665, 0.1773, 0.3419], ["Dy", 0.8968, 0.8643, 0.3596], ["Dy", 0.4069, 0.3877, 0.8935], ["O", 0.5974, 0.8411, 0.5432], ["O", 0.8142, 0.2785, 0.1342], ["Dy", 0.5478, 0.4339, 0.6175], ["O", 0.5667, 0.6815, 0.2579], ["O", 0.969, 0.2359, 0.5523], ["O", 0.9864, 0.6424, 0.9322], ["O", 0.3418, 0.3898, 0.2629], ["Dy", 0.3333, 0.0308, 0.2974], ["Dy", 0.232, 0.2714, 0.1435], ["Zr", 0.7603, 0.1171, 0.2132], ["O", 0.9259, 0.0593, 0.2414], ["O", 0.2424, 0.6701, 0.1005], ["Dy", 0.3106, 0.8204, 0.0014], ["O", 0.308, 0.197, 0.9608], ["O", 0.6532, 0.8042, 0.7765], ["O", 0.2387, 0.4916, 0.8203], ["Dy", 0.4946, 0.2874, 0.332], ["Dy", 0.6244, 0.1897, 0.7719], ["Dy", 0.4088, 0.5425, 0.1719], ["Dy", 0.0341, 0.9818, 0.0896], ["O", 0.8969, 0.8844, 0.9687], ["O", 0.4764, 0.5456, 0.755], ["Dy", 0.2389, 0.447, 0.4102], ["O", 0.543, 0.0735, 0.63], ["O", 0.0224, 0.4136, 0.8575], ["O", 0.0534, 0.3889, 0.0966], ["O", 0.722, 0.94, 0.3017], ["O", 0.0677, 0.5542, 0.3553], ["Dy", 0.5794, 0.6611, 0.8855], ["Dy", 0.487, 0.9052, 0.7099], ["Zr", 0.6927, 0.5585, 0.3215], ["O", 0.4023, 0.7611, 0.849], ["O", 0.4054, 0.3621, 0.4966], ["O", 0.9269, 0.9986, 0.4866], ["O", 0.0405, 0.1294, 0.9627], ["O", 0.6656, 0.7856, 0.0304], ["Dy", 0.0203, 0.6494, 0.5531], ["Dy", 0.919, 0.0818, 0.6524], ["Dy", 0.5976, 0.0168, 0.4521], ["Zr", 0.127, 0.4019, 0.7096], ["O", 0.8063, 0.4315, 0.3872], ["O", 0.542, 0.0227, 0.8666], ["O", 0.0923, 0.799, 0.4395], ["O", 0.3127, 0.011, 0.7066], ["O", 0.4061, 0.178, 0.1953], ["O", 0.1651, 0.078, 0.2072], ["O", 0.0615, 0.9799, 0.7216], ["O", 0.7866, 0.0799, 0.7898], ["O", 0.8961, 0.7056, 0.7079], ["Dy", 0.4682, 0.7305, 0.4339], ["Dy", 0.368, 0.1754, 0.5997], ["Dy", 0.9555, 0.4245, 0.2621], ["Dy", 0.6804, 0.415, 0.0403], ["O", 0.8408, 0.7011, 0.4508], ["O", 0.5648, 0.2781, 0.9606], ["O", 0.5916, 0.4397, 0.2362], ["O", 0.2953, 0.4315, 0.047], ["O", 0.992, 0.8015, 0.1927], ["O", 0.6606, 0.0408, 0.0879], ["Dy", 0.0155, 0.8135, 0.8242], ["Dy", 0.7244, 0.7085, 0.6088], ["O", 0.7952, 0.3658, 0.8782], ["Dy", 0.1927, 0.9043, 0.586], ["O", 0.44, 0.1274, 0.4255], ["Dy", 0.3091, 0.6438, 0.7102], ["Dy", 0.8514, 0.7104, 0.0592], ["O", 0.1944, 0.2422, 0.7039], ["O", 0.4686, 0.9006, 0.3455], ["O", 0.4116, 0.9357, 0.1108], ["O", 0.7531, 0.5822, 0.9401]]}, "structure_after_r2scan": {"lattice_angstrom": [[11.186, -0.364, -0.234], [-0.364, 11.201, -0.343], [-0.234, -0.343, 11.376]], "sites_fractional": [["O", 0.5051, 0.529, 0.0006], ["Dy", 0.7242, 0.9462, 0.9225], ["Dy", 0.2002, 0.0926, 0.8353], ["Dy", 0.5828, 0.8604, 0.1836], ["O", 0.5929, 0.5871, 0.4825], ["O", 0.0471, 0.3127, 0.375], ["O", 0.2318, 0.0584, 0.4665], ["Dy", 0.1235, 0.5128, 0.9798], ["O", 0.1376, 0.7345, 0.683], ["Dy", 0.4857, 0.1146, 0.0277], ["O", 0.7252, 0.3377, 0.6608], ["Zr", 0.8349, 0.4836, 0.8018], ["Dy", 0.8467, 0.3247, 0.5228], ["O", 0.1705, 0.5049, 0.5839], ["O", 0.9391, 0.4825, 0.6436], ["O", 0.3113, 0.6198, 0.3409], ["O", 0.701, 0.5718, 0.7183], ["Dy", 0.0684, 0.1238, 0.3862], ["O", 0.1655, 0.9058, 0.9408], ["O", 0.4847, 0.2964, 0.7251], ["O", 0.808, 0.5594, 0.1814], ["Dy", 0.9225, 0.2527, 0.9713], ["O", 0.3573, 0.7842, 0.5829], ["Dy", 0.1475, 0.7048, 0.2757], ["O", 0.733, 0.1847, 0.3926], ["Dy", 0.9012, 0.8627, 0.3526], ["Dy", 0.3902, 0.3814, 0.876], ["O", 0.6012, 0.8527, 0.5456], ["O", 0.8154, 0.2684, 0.1434], ["Dy", 0.5576, 0.4431, 0.6212], ["O", 0.5623, 0.6821, 0.2575], ["O", 0.9926, 0.2343, 0.6179], ["O", 0.9717, 0.6284, 0.9049], ["O", 0.3162, 0.3808, 0.2581], ["Dy", 0.3451, 0.0328, 0.2961], ["Dy", 0.2251, 0.2529, 0.1131], ["Zr", 0.7757, 0.1156, 0.2336], ["O", 0.9341, 0.0475, 0.2343], ["O", 0.2372, 0.6635, 0.0963], ["Dy", 0.311, 0.8072, 0.9915], ["O", 0.3227, 0.1892, 0.9598], ["O", 0.6595, 0.8174, 0.778], ["O", 0.2185, 0.5007, 0.8178], ["Dy", 0.4776, 0.309, 0.3319], ["Dy", 0.6406, 0.2068, 0.7925], ["Dy", 0.3982, 0.5366, 0.1644], ["Dy", 0.0466, 0.9739, 0.0856], ["O", 0.9056, 0.8786, 0.9619], ["O", 0.4582, 0.5354, 0.7484], ["Dy", 0.2203, 0.4476, 0.4069], ["O", 0.5647, 0.0839, 0.634], ["O", 0.0026, 0.3826, 0.8487], ["O", 0.0449, 0.3804, 0.0968], ["O", 0.7242, 0.9423, 0.3066], ["O", 0.0609, 0.5576, 0.3483], ["Dy", 0.5847, 0.6552, 0.8703], ["Dy", 0.4951, 0.9116, 0.7104], ["Zr", 0.6971, 0.574, 0.3285], ["O", 0.4083, 0.7634, 0.8399], ["O", 0.3935, 0.3673, 0.4974], ["O", 0.9328, 0.0134, 0.4794], ["O", 0.0739, 0.1386, 0.987], ["O", 0.6745, 0.7858, 0.0299], ["Dy", 0.0092, 0.6414, 0.5417], ["Dy", 0.9182, 0.0621, 0.6641], ["Dy", 0.6109, 0.0235, 0.4569], ["Zr", 0.1044, 0.3829, 0.7019], ["O", 0.7999, 0.4456, 0.3918], ["O", 0.5595, 0.0324, 0.8687], ["O", 0.0854, 0.8013, 0.4332], ["O", 0.3246, 0.0171, 0.706], ["O", 0.4093, 0.1788, 0.1938], ["O", 0.1704, 0.081, 0.2208], ["O", 0.0683, 0.9779, 0.7187], ["O", 0.8192, 0.1028, 0.8309], ["O", 0.9051, 0.7716, 0.6531], ["Dy", 0.4668, 0.7316, 0.4307], ["Dy", 0.3797, 0.1757, 0.5971], ["Dy", 0.9354, 0.4183, 0.2514], ["Dy", 0.6672, 0.4276, 0.0512], ["O", 0.8164, 0.7023, 0.4231], ["O", 0.5542, 0.2822, 0.961], ["O", 0.5771, 0.4412, 0.2313], ["O", 0.2826, 0.4205, 0.0331], ["O", 0.9962, 0.7985, 0.1864], ["O", 0.6626, 0.0416, 0.1024], ["Dy", 0.0158, 0.8031, 0.8135], ["Dy", 0.722, 0.7248, 0.6075], ["O", 0.774, 0.348, 0.8972], ["Dy", 0.1974, 0.8995, 0.5844], ["O", 0.4665, 0.1405, 0.4223], ["Dy", 0.3012, 0.6358, 0.7017], ["Dy", 0.8529, 0.7034, 0.0482], ["O", 0.2267, 0.2589, 0.7283], ["O", 0.4709, 0.9012, 0.3454], ["O", 0.4118, 0.9315, 0.1098], ["O", 0.7446, 0.5671, 0.94]]}, "run_times": ["r²SCAN and HSE06 on the channel's crystal in our DFT code (4 atoms): 11 s on 16 vCPUs (Intel Xeon).", "melt, quench and vibrations of the glass with PET-MAD, 6 runs (97 atoms): 783 to 2,592 s each on 4 vCPUs (AMD EPYC, Intel Xeon).", "r²SCAN relaxation of the glass in our DFT code, 6 runs (97 atoms): 137 to 662 s each on 16 vCPUs (AMD EPYC, Intel Xeon).", "levels of the glass in our DFT code, once with HSE06 and twice with dielectric-dependent PBE0, 6 runs (97 atoms): 318 to 1,573 s each on 16 vCPUs (Intel Xeon).", "melt and quench of the insulator on the channel with PET-MAD, 10 runs (279 atoms): 537 to 4,235 s each on 16 vCPUs (AMD EPYC, Intel Xeon).", "r²SCAN relaxation of the stack in our DFT code, 10 runs (369 atoms): 429 to 1,408 s each on 16 vCPUs (Intel Xeon)."]}